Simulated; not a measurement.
{"step": "CH3* → CH2* + H*", "covered_by": "CH3*, 6 in the cell, or 5.3 a nm²", "face": "Mo(110)", "about": "Part of a network of reactions for the thermal atomic layer deposition of Mo on itself. The slab was cut from the crystal at rev-vdW-DF2's lattice (a = 3.149 Å), and is 6.7 Å thick, with its lowest 50% of atoms held. In rev-vdW-DF2's tests of this slab with Cl, CO and an adatom, a finer k-mesh than the energies' moved an energy of adsorption by up to 0.03 eV (1.5%), a wider cell (where the site was the same) by 0.02 eV (0.8%), and more held layers by 0.02 eV (0.9%), where the percentages are of those energies' mean size. ", "method": "Plane-wave PAW DFT in our DFT code. rev-vdW-DF2 made the structures and vibrations, from starts that learned potentials proposed, and r²SCAN+rVV10, optB88-vdW and RPBE are single points on those structures. optB88-vdW is close kin to rev-vdW-DF2, so their agreement shows little. RPBE has no dispersion, so it binds large fragments too weakly, to the slab and to each other. A star marks what is adsorbed. Energies are electronic, with no zero-point energy unless they say so. PET-MAD ran with D3 dispersion. The slab is Mo64, with its lowest 32 atoms held, in a cell of 1.12 nm² by 22.5 Å, with a dipole correction. Its k-mesh is 2×2 shifted for structures and 3×3 for energies, which are extrapolated from a Gaussian smearing of 0.2 eV. Each energy had a search for lower electronic states. rev-vdW-DF2's also tested for a magnet, and the other methods have spin only where it found one. In a bond or a structure the slab's atoms are marked (s) and the layer's (l), and z is from the slab's highest atom under the layer alone. Atoms count as bonded within 1.22 times the sum of their covalent radii plus 0.1 Å, and hollows of different stacking aren't told apart. Wavenumbers are with the slab held still, so by the reduced mass the stretch of a bond to one of its atoms is too low, by up to about half where that atom is much the lighter. The layer is held still too, so the stretch of a heavy atom's bond to one of its light atoms can be several times too low. The layer's copies are spectators, and whatever the equation names is added to them. Every structure has that same count, which stay whole on the slab but are arranged anew, and its energy is taken against the layer alone, as its own search arranged it, which needn't be the lowest way. What is added can squeeze the spectators into the rest of a small cell, which can cost more than on a wide face at this coverage. Only a metal atom that is added, bare or in a complex, may bond to spectators, and not if one of its ligands is their like. Any other bond to one counts as another species, and so as another step. Whether such a layer would form, or last at a process's temperature, isn't tested here. Each reactant and product is at its lowest found, in a cell of its own with the whole layer.", "the_layer_alone_in_rev-vdW-DF2": {"copies_by_their_bonds": {"C to 3 Mo": 4, "C to 3 Mo; H to 1 Mo": 2}}, "search": "The learned potential PET-MAD began 18 scans and 40 guesses with the bonds half made, tried tops in 112 further arrangements of the spectators, and refined the lowest. DFT tried 3 of its lowest paths, and a lower one may exist. Moves between sites, of the spectators too, are taken to be faster than the step.", "known_errors": ["Against 15 barriers of small molecules on Ru, Rh, Ir and NiAl, derived from measurements (three are those of functionals that match molecular beams, one of them RPBE), the mean absolute error was 0.41 eV (46% of the mean size) in rev-vdW-DF2, 0.50 (55%) in r²SCAN+rVV10, 0.35 (39%) in optB88-vdW and 0.16 (18%) in RPBE. On average rev-vdW-DF2 put the 7 from the gas 0.56 eV (77%) too low, the 5 splittings on the surface 0.29 eV (31%) too low and the 3 recombinations 0.28 eV (22%) too high. In rev-vdW-DF2, 29 differences between them of over 0.2 eV (0.87 on average) were 58% off, and 86% had the right sign. So rev-vdW-DF2 missed our pass mark (0.2 eV and 25%, with differences under 50% off and 85% right in sign). RPBE met it. Trends between faces are barely tested. No measured case had a halogen, a precursor or a large ligand, or was on Mo or a silicide.", "That check is of clean faces. Among spectators only two values were checked, water's binding among O on Ru and CO's barrier to burning among O on Rh (with 0.44 of a layer, against the measured 0.5), and the mean absolute error was 0.18 eV (20% of the mean size) in rev-vdW-DF2, 0.33 (37%) in r²SCAN+rVV10, 0.18 (21%) in optB88-vdW and 0.27 (30%) in RPBE. These are too few for a pass.", "A lower arrangement may exist. A fragment that is no step's reactant has seldom had such a start.", "Of 161 random states and tops on covered faces, a search twice as long from another seed found one lower by over 0.1 eV for 29 (18%), by 1.12 eV at most, and only a higher one for 25. It found one for 1 of the 2 that had none.", "In 14 random cases with no spin in the narrower cells, VASP's r²SCAN+rVV10 gave the saddles' heights over their two ends within 0.008 eV of this program's on average (1.0% of their mean size), and 0.04 eV at worst."], "outcome": "The top is a saddle that was converged on DFT's forces, with a negative curvature along its mode. DFT relaxations from its two sides gave the structures before and after it. Those could stop at 0.05 eV/Å, so either may be a shelf and no true minimum.", "top_above_the_reactants_eV": {"covered": {"rev-vdW-DF2": 0.51, "r²SCAN+rVV10": 0.54, "optB88-vdW": 0.57, "RPBE": 0.57, "range": "0.06 eV, 11% of their mean size (0.06 eV without RPBE)"}, "clean": {"rev-vdW-DF2": 0.65, "r²SCAN+rVV10": 0.68, "optB88-vdW": 0.69, "RPBE": 0.69}}, "top_above_the_products_eV": {"covered": {"rev-vdW-DF2": 1.04, "r²SCAN+rVV10": 1.17, "optB88-vdW": 1.0, "RPBE": 0.99, "range": "0.18 eV, 17% of their mean size (0.17 eV without RPBE)"}, "clean": {"rev-vdW-DF2": 0.89, "r²SCAN+rVV10": 1.0, "optB88-vdW": 0.9, "RPBE": 0.89}}, "reaction_energy_eV": {"covered": {"rev-vdW-DF2": -0.53, "r²SCAN+rVV10": -0.63, "optB88-vdW": -0.43, "RPBE": -0.42, "range": "0.21 eV, 42% of their mean size (0.20 eV without RPBE)", "signs": "agree"}, "clean": {"rev-vdW-DF2": -0.24, "r²SCAN+rVV10": -0.32, "optB88-vdW": -0.21, "RPBE": -0.2}}, "rise_of_the_top_from_the_clean_face_eV": {"rev-vdW-DF2": 0.61, "r²SCAN+rVV10": 0.69, "optB88-vdW": 0.5, "RPBE": 0.61, "range": "0.19 eV, 32% of their mean size (0.19 eV without RPBE)", "signs": "agree"}, "rates": {"about": "By transition-state theory, at kT/h over the highest in free energy of the top and the two sides, with no tunnelling, diffusion or count of equivalent paths. Where two fragments meet, a constant is per site, and is to be multiplied by both coverages. The adsorbate's atoms vibrate harmonically on a rigid slab, with imaginary modes and those under 50 cm⁻¹ raised to that, which understates the entropy of what is loosely bound. They leave out the layer's own vibrations and the entropy of its arrangements.", "°C": [200, 300, 400], "forward": {"rev-vdW-DF2_zero_point_change_to_the_top_eV": -0.13, "rev-vdW-DF2_prefactor_over_the_top_at_300_°C_per_s": "7.9e+12", "log10_rate_constant_per_s": {"rev-vdW-DF2": [8.8, 9.6, 10.1], "r²SCAN+rVV10": [8.6, 9.4, 9.9], "optB88-vdW": [8.2, 9.1, 9.7], "RPBE": [8.2, 9.0, 9.7], "range": [0.6, 0.6, 0.4], "range_without_RPBE": [0.6, 0.5, 0.4]}}, "backward": {"rev-vdW-DF2_zero_point_change_to_the_top_eV": -0.01, "rev-vdW-DF2_prefactor_over_the_top_at_300_°C_per_s": "1.1e+13", "log10_rate_constant_per_s": {"rev-vdW-DF2": [2.0, 4.0, 5.4], "r²SCAN+rVV10": [0.7, 2.9, 4.4], "optB88-vdW": [2.4, 4.3, 5.7], "RPBE": [2.5, 4.4, 5.7], "range": [1.8, 1.5, 1.3], "range_without_RPBE": [1.7, 1.4, 1.3]}}}, "in_rev-vdW-DF2": {"apart": {"CH3*": "C to 3 Mo", "CH2*": "C to 4 Mo; H to 1 Mo", "H*": "H to 3 Mo"}, "along_the_path": {"before": {"eV_against_the_top_on_the_structures_mesh": -0.52, "parting_C1–H2_Å": 1.14, "bonded": "C to 3 Mo; H to 1 Mo"}, "top": {"eV_against_the_top_on_the_structures_mesh": 0.0, "parting_C1–H2_Å": 1.63, "bonded": "C to 3 Mo; H to 1 Mo (×2)"}, "after": {"eV_against_the_top_on_the_structures_mesh": -0.83, "parting_C1–H2_Å": 3.11, "bonded": "C to 3 Mo; H to 3 Mo; H to 1 Mo"}}, "at_the_top": {"bonds_to_the_slab_Å": {"C1–Mo(s)": [2.25, 2.26, 2.28], "H2–Mo(s)": [1.78], "H4–Mo(s)": [2.01]}, "own_bonds_Å": {"C1–H3": 1.1, "C1–H4": 1.16}, "bader_charge_e": -0.82, "bader_charges_e": {"C1": -0.64, "H2": -0.18, "H3": 0.05, "H4": -0.04}, "work_function_eV": {"the_layer_alone": 3.56, "with_it": 3.65}, "wavenumbers_cm-1": "932i 220 305 344 488 563 803 903 1418 1661 2312 2976", "to_the_nearest_spectators_Å": ["H2–H(l) 2.39", "C1–H(l) 2.66", "H3–H(l) 2.74"], "structure_Å": "C1 0.00 0.00 1.48; H2 -1.04 -1.24 1.65; H3 -0.28 0.46 2.44; H4 0.87 -0.69 1.83; Mo(s) -1.49 -0.80 -0.02; Mo(s) 1.35 -0.84 -0.11; Mo(s) 0.38 1.69 0.00; H(l) -0.08 -3.35 2.22; H(l) 0.64 2.51 2.09; H(l) -2.62 1.85 2.07"}}, "run_times": ["a search for a fragment's layers with the learned potential PET-MAD (128 atoms): 2,259 s on 16 vCPUs (AMD EPYC).", "anneals by molecular dynamics, and relaxations with a learned potential, and not DFT (88 atoms): 105 s on one shared H100.", "relaxations with a learned potential, and not DFT (88 atoms): 2 s on one shared H100.", "rev-vdW-DF2 relaxation of a slab in our DFT code, 4 runs (88 atoms): 54 to 77 s each on 16 vCPUs (AMD EPYC).", "rev-vdW-DF2 single point on a slab in our DFT code, with a search for lower electronic states, 4 runs (88 to 92 atoms): 33 to 342 s each on 16 vCPUs (AMD EPYC).", "a search for a fragment's poses with the learned potential PET-MAD (68 atoms): 51 s on 16 vCPUs (AMD EPYC).", "a search for a step's saddles with the learned potential PET-MAD, 2 runs (68 to 92 atoms): 246 to 902 s each on 16 vCPUs (AMD EPYC).", "a search for a fragment's poses among spectators with the learned potential PET-MAD (92 atoms): 441 s on 16 vCPUs (Intel Xeon).", "rev-vdW-DF2 search for a saddle and its ends in our DFT code, with the learned potential PET-MAD choosing the steps (92 atoms): 2,308 s on 16 vCPUs (Intel Xeon).", "r²SCAN+rVV10 single point on a slab in our DFT code, with a search for lower electronic states, 2 runs (88 to 92 atoms): 161 to 522 s each on 16 vCPUs (AMD EPYC, Intel Xeon).", "optB88-vdW single point on a slab in our DFT code, with a search for lower electronic states, 2 runs (88 to 92 atoms): 44 to 69 s each on 16 vCPUs (AMD EPYC, Intel Xeon).", "RPBE single point on a slab in our DFT code, with a search for lower electronic states, 2 runs (88 to 92 atoms): 42 to 95 s each on 16 vCPUs (AMD EPYC, Intel Xeon).", "rev-vdW-DF2 force constants of an adsorbate by finite differences in our DFT code (92 atoms): 452 s on 16 vCPUs (Intel Xeon)."]}